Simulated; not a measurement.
{"formula": "BaSr6Mg", "space_group": "Amm2", "property": "magnetic ground state among collinear orders", "method": {"name": "r²SCAN", "program": "dft", "known_error": "On metals with no moment on V to Ni or in an f shell in our tests, it told rightly whether a magnet has a net moment or is an antiferromagnet in 4 of 7, gave moments to 7 of 18 that have no magnetic order, and made weak magnets' moments several times too large. Its competing phases and elements may have used any of our builds. Put on one zero, their energies agreed within 0.13 meV per atom in nine of ten, but about one magnetic run in fifty ended in another state."}, "notes": ["The moments are spins alone, and a site's is that within a sphere whose radius is about 0.4 of its atom's shortest bond.", "A label such as Sr1 counts that element's sites, in the structure's order."], "caution": "Some of these results are doubtful; see the notes after them.", "values": {"magnetic_order": "ferrimagnetic", "kind_of_order_is_decided_in_this_method": true, "net_moment_μB_per_formula_unit": 0.15, "magnetisation_T": 0.004, "site_moments_μB": {"Ba": -0.07, "Sr1": 0.04, "Mg": -0.04}, "spin_polarisation_at_fermi_level_percent": -8, "list_of_orders": [{"order": "parallel spins", "energy_meV_per_magnetic_atom": 0}, {"order": "no moments", "energy_meV_per_magnetic_atom": 63}]}, "structure": {"cell": {"a": 4.497, "b": 13.54, "c": 13.807}, "sites": [["Ba", "2a", 0, 0, 0], ["Sr", "2a", 0, 0, 0.4554], ["Sr", "2b", 0.5, 0, 0.7222], ["Sr", "4d", 0, 0.2235, 0.2044], ["Sr", "4e", 0.5, 0.2455, 0.45], ["Mg", "2b", 0.5, 0, 0.2442]], "relaxed_in": "r²SCAN", "starting_structure": "a calculated one from the Alexandria database"}, "ground_state": {"method": "r²SCAN", "program": "dft", "energy_above_hull_meV_per_atom": 34}, "notes_on_the_results": {"notes": ["By their coarse meshes of k-points, the list's energies can be several meV off.", "The polarisation is averaged over about 0.1 eV, and is negative since it favours the minority spin.", "Spins are opposed in all of the Mg–Sr1 pairs at 3.68 Å and in none of the Ba–Mg pairs at 4.05 Å. DFT often gives a metal weak moments that the real one lacks, so this one's may not be real.", "This is the lowest state found from two collinear starts. The list's distances and energies, per magnetic atom, are from rougher runs with fewer k-points, on the structure relaxed from parallel spins. With the two compared states relaxed and with the full k-points, the best other state whose large spins aren't parallel lies 54 meV per magnetic atom higher. The atoms that count as magnetic here are all of the Ba, 1/6 of the Sr and all of the Mg."]}}